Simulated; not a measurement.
{"formula": "YMn8Fe4", "space_group": "Cm", "property": "shifts of the vibrations at Γ with pressure", "method": {"name": "harmonic modes at Γ, from force constants by displacements in r²SCAN, in cells with 2% less and more volume, with the shape and atoms relaxed, in the same magnetic order", "program": "The DFT code, with our own scripts for the modes and their slopes", "known_error": "In our only test on a metal, Sb, the slope was nearly twice the measured one, while in 14 insulators without moments, half of 62 measured slopes, all under 10 cm⁻¹ per GPa, were met within 0.4."}, "notes": ["A Grüneisen parameter is −d ln ν/d ln V, and a slope is that times the frequency over the bulk modulus, both at zero pressure and 0 K.", "In our tests, two codes' Grüneisen parameters differed by up to 0.15 for lines above 170 cm⁻¹, and mostly by up to 0.4 for those from 90 to 150, and none under 90 was compared. For a line near 90 cm⁻¹ that pressure softens fast, they were −5.9 and −4.4.", "In our tests on 20 non-magnetic metals in r²SCAN, 1.5 times the k-points along each axis changed the highest line's Grüneisen parameter by 3% or less in 18, and by 10 and 14% in the other two.", "The cell's angles change too, so the axes' changes needn't add up to the volume's.", "The k-points can move a metal's low modes far: in our tests a denser mesh raised one by half in one metal, and made a large imaginary one real in another.", "The remaining notes are on the crystal's structure and ground state.", "r²SCAN puts the magnetic metals Cr, Fe and Co too low in energy beside many of their compounds, so one that has been made can seem unstable, most of all where that element is among its competing phases.", "r²SCAN can give a metal moments that are too large, or that the real one lacks, and can choose the wrong order.", "r²SCAN's large moments on Mn made several metals' volumes over 5% too large in our tests."], "caution": "Some of these results are doubtful; see the notes after them.", "values": {"highest_mode_slope_cm-1_per_GPa": 5.0, "highest_mode_gruneisen_parameter": 1.33, "least_gruneisen_parameter_of_modes_from_50_cm-1": 0.6, "modes": [{"frequency_cm-1": 118, "symmetry": "A″", "allowed_in": "Raman and infrared", "gruneisen_parameter": 1.5, "slope_cm-1_per_GPa": 2.1, "kinetic_energy_and_motion": "Fe 90%"}, {"frequency_cm-1": 119, "symmetry": "A′", "allowed_in": "Raman and infrared", "gruneisen_parameter": 1.8, "slope_cm-1_per_GPa": 2.7, "kinetic_energy_and_motion": "Y 59%, Mn 24%, Fe 17%"}, {"frequency_cm-1": 124, "symmetry": "A″", "allowed_in": "Raman and infrared", "gruneisen_parameter": 1.9, "slope_cm-1_per_GPa": 2.9, "kinetic_energy_and_motion": "Mn 95%"}, {"frequency_cm-1": 124, "symmetry": "A′", "allowed_in": "Raman and infrared", "gruneisen_parameter": 1.6, "slope_cm-1_per_GPa": 2.5, "kinetic_energy_and_motion": "Y 59%, Mn 23%, Fe 17%"}, {"frequency_cm-1": 133, "symmetry": "A′", "allowed_in": "Raman and infrared", "gruneisen_parameter": 0.6, "slope_cm-1_per_GPa": 1.0, "kinetic_energy_and_motion": "Mn 98%"}, {"frequency_cm-1": 134, "symmetry": "A″", "allowed_in": "Raman and infrared", "gruneisen_parameter": 1.4, "slope_cm-1_per_GPa": 2.4, "kinetic_energy_and_motion": "Mn 52%, Fe 26%, Y 21%"}, {"frequency_cm-1": 140, "symmetry": "A″", "allowed_in": "Raman and infrared", "gruneisen_parameter": 1.4, "slope_cm-1_per_GPa": 2.4, "kinetic_energy_and_motion": "Mn 63%, Fe 23%"}, {"frequency_cm-1": 149, "symmetry": "A″", "allowed_in": "Raman and infrared", "gruneisen_parameter": 1.4, "slope_cm-1_per_GPa": 2.5, "kinetic_energy_and_motion": "Mn 89%"}, {"frequency_cm-1": 160, "symmetry": "A′", "allowed_in": "Raman and infrared", "gruneisen_parameter": 1.5, "slope_cm-1_per_GPa": 2.9, "kinetic_energy_and_motion": "Mn 77%, Fe 16%"}, {"frequency_cm-1": 164, "symmetry": "A″", "allowed_in": "Raman and infrared", "gruneisen_parameter": 1.2, "slope_cm-1_per_GPa": 2.4, "kinetic_energy_and_motion": "Mn 46%, Fe 30%, Y 24%"}, {"frequency_cm-1": 164, "symmetry": "A′", "allowed_in": "Raman and infrared", "gruneisen_parameter": 1.2, "slope_cm-1_per_GPa": 2.4, "kinetic_energy_and_motion": "Mn 73%, Fe 22%"}, {"frequency_cm-1": 167, "symmetry": "A′", "allowed_in": "Raman and infrared", "gruneisen_parameter": 1.2, "slope_cm-1_per_GPa": 2.4, "kinetic_energy_and_motion": "Mn 67%, Y 19%"}, {"frequency_cm-1": 171, "symmetry": "A′", "allowed_in": "Raman and infrared", "gruneisen_parameter": 1.29, "slope_cm-1_per_GPa": 2.7, "kinetic_energy_and_motion": "Mn 87%"}, {"frequency_cm-1": 178, "symmetry": "A′", "allowed_in": "Raman and infrared", "gruneisen_parameter": 1.23, "slope_cm-1_per_GPa": 2.7, "kinetic_energy_and_motion": "Mn 81%"}, {"frequency_cm-1": 181, "symmetry": "A″", "allowed_in": "Raman and infrared", "gruneisen_parameter": 1.22, "slope_cm-1_per_GPa": 2.7, "kinetic_energy_and_motion": "Fe 52%, Mn 40%"}, {"frequency_cm-1": 184, "symmetry": "A′", "allowed_in": "Raman and infrared", "gruneisen_parameter": 1.55, "slope_cm-1_per_GPa": 3.5, "kinetic_energy_and_motion": "Mn 97%"}, {"frequency_cm-1": 186, "symmetry": "A″", "allowed_in": "Raman and infrared", "gruneisen_parameter": 1.03, "slope_cm-1_per_GPa": 2.4, "kinetic_energy_and_motion": "Mn 50%, Fe 42%"}, {"frequency_cm-1": 188, "symmetry": "A′", "allowed_in": "Raman and infrared", "gruneisen_parameter": 1.17, "slope_cm-1_per_GPa": 2.7, "kinetic_energy_and_motion": "Mn 80%"}, {"frequency_cm-1": 192, "symmetry": "A′", "allowed_in": "Raman and infrared", "gruneisen_parameter": 1.43, "slope_cm-1_per_GPa": 3.4, "kinetic_energy_and_motion": "Mn 55%, Fe 43%"}, {"frequency_cm-1": 198, "symmetry": "A′", "allowed_in": "Raman and infrared", "gruneisen_parameter": 1.55, "slope_cm-1_per_GPa": 3.8, "kinetic_energy_and_motion": "Mn 74%, Fe 22%"}, {"frequency_cm-1": 204, "symmetry": "A′", "allowed_in": "Raman and infrared", "gruneisen_parameter": 1.6, "slope_cm-1_per_GPa": 4.0, "kinetic_energy_and_motion": "Mn 58%, Fe 42%"}, {"frequency_cm-1": 207, "symmetry": "A′", "allowed_in": "Raman and infrared", "gruneisen_parameter": 1.32, "slope_cm-1_per_GPa": 3.4, "kinetic_energy_and_motion": "Mn 61%, Fe 39%"}, {"frequency_cm-1": 215, "symmetry": "A″", "allowed_in": "Raman and infrared", "gruneisen_parameter": 1.27, "slope_cm-1_per_GPa": 3.4, "kinetic_energy_and_motion": "Mn 80%, Fe 20%"}, {"frequency_cm-1": 219, "symmetry": "A″", "allowed_in": "Raman and infrared", "gruneisen_parameter": 1.55, "slope_cm-1_per_GPa": 4.2, "kinetic_energy_and_motion": "Fe 71%, Mn 28%"}, {"frequency_cm-1": 222, "symmetry": "A′", "allowed_in": "Raman and infrared", "gruneisen_parameter": 1.31, "slope_cm-1_per_GPa": 3.6, "kinetic_energy_and_motion": "Mn 95%"}, {"frequency_cm-1": 223, "symmetry": "A′", "allowed_in": "Raman and infrared", "gruneisen_parameter": 1.26, "slope_cm-1_per_GPa": 3.5, "kinetic_energy_and_motion": "Mn 98%"}, {"frequency_cm-1": 227, "symmetry": "A′", "allowed_in": "Raman and infrared", "gruneisen_parameter": 1.46, "slope_cm-1_per_GPa": 4.1, "kinetic_energy_and_motion": "Mn 95%"}, {"frequency_cm-1": 229, "symmetry": "A″", "allowed_in": "Raman and infrared", "gruneisen_parameter": 1.23, "slope_cm-1_per_GPa": 3.5, "kinetic_energy_and_motion": "Fe 79%, Mn 18%"}, {"frequency_cm-1": 230, "symmetry": "A″", "allowed_in": "Raman and infrared", "gruneisen_parameter": 1.13, "slope_cm-1_per_GPa": 3.2, "kinetic_energy_and_motion": "Mn 79%, Fe 19%"}, {"frequency_cm-1": 239, "symmetry": "A′", "allowed_in": "Raman and infrared", "gruneisen_parameter": 1.67, "slope_cm-1_per_GPa": 4.9, "kinetic_energy_and_motion": "Mn 91%"}, {"frequency_cm-1": 250, "symmetry": "A″", "allowed_in": "Raman and infrared", "gruneisen_parameter": 1.47, "slope_cm-1_per_GPa": 4.5, "kinetic_energy_and_motion": "Fe 53%, Mn 41%"}, {"frequency_cm-1": 254, "symmetry": "A′", "allowed_in": "Raman and infrared", "gruneisen_parameter": 1.75, "slope_cm-1_per_GPa": 5.5, "kinetic_energy_and_motion": "Fe 58%, Mn 42%"}, {"frequency_cm-1": 256, "symmetry": "A″", "allowed_in": "Raman and infrared", "gruneisen_parameter": 1.32, "slope_cm-1_per_GPa": 4.2, "kinetic_energy_and_motion": "Fe 49%, Mn 49%"}, {"frequency_cm-1": 265, "symmetry": "A′", "allowed_in": "Raman and infrared", "gruneisen_parameter": 1.43, "slope_cm-1_per_GPa": 4.7, "kinetic_energy_and_motion": "Fe 58%, Mn 42%"}, {"frequency_cm-1": 305, "symmetry": "A′", "allowed_in": "Raman and infrared", "gruneisen_parameter": 1.51, "slope_cm-1_per_GPa": 5.7, "kinetic_energy_and_motion": "Fe 66%, Mn 34%"}, {"frequency_cm-1": 307, "symmetry": "A′", "allowed_in": "Raman and infrared", "gruneisen_parameter": 1.33, "slope_cm-1_per_GPa": 5.0, "kinetic_energy_and_motion": "Fe 71%, Mn 29%"}], "bulk_modulus_GPa": 81, "percent_change_of_axes_for_1_percent_of_volume": {"a": 0.34, "b": 0.31, "c": 0.34}}, "structure": {"cell": {"a": 12.396, "b": 4.834, "c": 8.734, "beta": 134.78}, "sites": [["Y", "2a", 0, 0, 0], ["Mn", "2a", 0.0006, 0, 0.6451], ["Mn", "2a", 0.0126, 0, 0.3712], ["Mn", "2a", 0.2847, 0, 0.7947], ["Mn", "2a", 0.3554, 0, 0.3706], ["Mn", "2a", 0.507, 0, 0.8043], ["Mn", "2a", 0.5086, 0, 0.2376], ["Mn", "2a", 0.6392, 0, 0.654], ["Mn", "2a", 0.7244, 0, 0.2389], ["Fe", "4b", 0.2546, 0.2443, 0.0152], ["Fe", "4b", 0.2612, 0.2508, 0.5286]], "relaxed_in": "r²SCAN", "starting_structure": "a calculated one from the Materials Project"}, "ground_state": {"method": "r²SCAN", "program": "dft", "energy_above_hull_meV_per_atom": 66, "magnetic_order": "ferrimagnetic"}, "notes_on_the_results": {"notes": ["If it's really a metal, free electrons largely hide the infrared lines.", "A separate calculation of its harmonic spectrum, by frozen waves, found no imaginary mode at its own wavevectors.", "The remaining notes are on the crystal's structure and ground state.", "The crystal's relaxation began in space group I4/mmm with 13 atoms in the primitive cell, and didn't keep that symmetry."]}, "run_times": {"this_property": ["r²SCAN relaxation in a fixed cell, 7 runs (13 atoms, 500 k-points, spin-polarised): from 1.7 min (2 steps) to 4.1 min (5 steps) on 16 vCPUs (AMD EPYC), summing to 20 min.", "r²SCAN finite-difference Γ-point phonons with their ground state, 3 runs (13 atoms, 500 k-points, spin-polarised): 77 min to 2.1 h each on 16 vCPUs, summing to 4.9 h.", "Together these used 83 vCPU-hours."]}}